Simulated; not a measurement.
{"step": "NiCl2* + SiH3* → NiCl* + SiH3Cl*", "face": "Ni(111)", "about": "Part of a network of reactions for the thermal atomic layer deposition of Ni on itself. The slab was cut from the crystal at rev-vdW-DF2's lattice (a = 3.497 Å), and is 6.1 Å thick, with its lowest 50% of atoms held. It's a magnet in rev-vdW-DF2, with up to 0.7 μB on an atom, and the learned potentials that proposed its structures take no spin. In rev-vdW-DF2's tests of this slab with Cl, CO and an adatom, a finer k-mesh than the energies' moved an energy of adsorption by up to 0.01 eV (0.8%), a wider cell (where the site was the same) by 0.007 eV (0.4%), and more held layers by 0.01 eV (0.6%), where the percentages are of those energies' mean size. r²SCAN+rVV10 makes the clean slab a stronger magnet than rev-vdW-DF2 does (0.81 μB an atom against 0.65), and can stand apart on it: counted from CH₄ and H₂, it puts a C atom 0.48 eV higher, against at most 0.13 on the pure metals without spin.", "method": "Plane-wave PAW DFT in our DFT code. rev-vdW-DF2 made the structures and vibrations, from starts that learned potentials proposed, and r²SCAN+rVV10, optB88-vdW and RPBE are single points on those structures. optB88-vdW is close kin to rev-vdW-DF2, so their agreement shows little, and RPBE has no dispersion, so it binds large fragments too weakly. A star marks what is adsorbed. Each fragment is alone in its cell on a clean face, where a film that grows is crowded and rough. Energies are electronic, with no zero-point energy unless they say so. The slab is Ni64, with its lowest 32 atoms held, in a cell of 0.85 nm² by 22.5 Å, with a dipole correction. Its k-mesh is 2×2 shifted for structures and 3×3 shifted for energies, which are extrapolated from a Gaussian smearing of 0.2 eV. Each energy had a search for lower electronic states. rev-vdW-DF2's also tested for a magnet, and the other methods have spin only where it found one. Reactants and products are each at their lowest found, and apart, from runs that aren't among those timed here. For a metal complex that any cycle doses, a whole silane, H2, O2, O3 and N2O, that is only among the forms in which it lands from the gas.", "search": "The learned potential PET-MAD began 36 scans and 80 guesses with the bonds half made, and refined the lowest.", "known_errors": ["Against 9 binding energies of H, O and small molecules on Ru, Rh and Ir, derived from measurements, the mean absolute error was 0.33 eV (29% of the mean size) in rev-vdW-DF2, 0.49 (43%) in r²SCAN+rVV10, 0.33 (29%) in optB88-vdW and 0.29 (25%) in RPBE. In rev-vdW-DF2, all of them were too strong. RPBE's error is mostly that of NH₃ and two alkanes, which it binds too weakly or not at all. In rev-vdW-DF2, 7 differences between them of over 0.2 eV (0.61 on average) were 25% off, and 100% had the right sign. So rev-vdW-DF2 missed our pass mark (0.2 eV and 25%, with differences under 50% off and 85% right in sign). Trends between faces are barely tested. No measured case had a halogen, a precursor or a large ligand, or was on Mo or a compound.", "In all 26 whole reactions that were checked against tabulated enthalpies (of metal halides, carbonyls and RuO₄), all four methods put the way from the gaseous precursor to the film too far uphill, by a mean 1.6 to 1.9 eV a molecule (47% to 57% of the mean size). Their spread doesn't show this error, and how it's shared among the steps is unknown.", "A random 162 steps were searched again on PET-MAD alone, about three times as hard and from another seed. In rev-vdW-DF2 its top was over 0.1 eV lower (about 14% of a typical barrier) in 24, and that much higher in 11. Only 10 of the lower ones were converged saddles that lead to the products, and those were at most 0.5 eV lower.", "As a test of the program alone, VASP made r²SCAN+rVV10 single points on the same structures for 1099 steps of smaller fragments without spin. Its barriers differed from our DFT code's by a mean 0.004 eV (0.6% of their mean size), and by at most 0.03."], "outcome": "Its barrier is unknown, which doesn't show that the step is slow. The search with the potential found no path from these reactants to these products.", "notes": ["SiH3Cl* has no energy, as it relaxed to SiCl* + 3 H*."], "run_times": ["a search for a fragment's poses with the learned potential PET-MAD (67 atoms): 439 s on 16 vCPUs (AMD EPYC).", "a search for a step's saddles with the learned potential PET-MAD (71 atoms): 948 s on 16 vCPUs (AMD EPYC)."]}